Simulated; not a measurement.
{"formula": "Fe4Pt5Cu", "space_group": "P4/mmm", "property": "optical response and colour of a metal", "method": {"name": "r²SCAN", "program": "dft", "known_error": "In our tests on 21 metals, its reflectance near 633 nm missed the measured one by 4 percentage points in the median, but by 19 to 28 in copper, TiN and AuAl₂, and in an earlier test by 38 in VN."}, "notes": ["The spectrum is that of independent particles, without local fields or spin–orbit coupling. The free electrons' damping isn't calculated, but taken as 0.1 eV. The transitions between bands are smeared by 0.1 eV, and their lifetimes, which would smooth peaks and dips, are left out.", "A reflectance is a flat surface's at normal incidence, and the colour is that of its mirror reflection in daylight. They and ε are means over polarisations. The film is free-standing and has that mean ε, and the sunlight is AM1.5G. The sphere is far smaller than the wavelength, and a value for a range is a mean over photon energy.", "These are the figures of the magnetic order that is given, and can change much with that order. The plasma energy and colour can be far off if the moments are false.", "The lowest plasmon is taken as the first energy at which ε₁ rises through zero with an ε₂ under 2, or under 5 if that zero is sharp. The strongest peak of energy loss can lie far higher. Over 8 eV ε₁ often grazes zero, so the plasmon can be many eV wide, and another zero could have counted. Its energy hasn't been tested against measurement.", "The remaining notes are on the crystal's structure and ground state.", "r²SCAN puts the magnetic metals Cr, Fe and Co too low in energy beside many of their compounds, so one that has been made can seem unstable, most of all where that element is among its competing phases.", "r²SCAN can give a metal moments that are too large, or that the real one lacks, and can choose the wrong order."], "values": {"unscreened_plasma_energy_of_free_electrons_eV": 6.53, "least_unscreened_plasma_energy_over_polarisations_eV": 5.63, "polarisation_of_plasmon_and_onset": "across c", "lowest_plasmon_eV": 23.23, "interband_onset_eV": null, "reflectance_percent": {"450 nm": 60, "550 nm": 61, "633 nm": 59, "650 nm": 59}, "permittivity_at_633_nm": {"ε1": 0.01, "ε2": 27}, "interband_ε2": {"0.5 eV": 31, "0.75 eV": 23, "1 eV": 19, "1.25 eV": 22, "1.5 eV": 26, "2 eV": 27, "3 eV": 16, "5 eV": 6.3}, "colour_CIELAB": {"L*": 82, "a*": -2, "b*": 0, "C*": 2}, "sunlight_absorbed_by_an_opaque_piece_percent": 36, "daylight_through_a_10_nm_film_percent": 16, "width_of_hyperbolic_range_eV": 0.0, "absorption_of_a_small_sphere_in_water_um2_per_um3": {"400 to 700 nm": 12, "700 to 1350 nm": 5.2}, "mean_interband_ε2_from_800_to_2500_nm": 23}, "structure": {"cell": {"a": 2.741, "c": 18.391}, "sites": [["Fe", "2g", 0, 0, 0.1009], ["Fe", "2g", 0, 0, 0.3029], ["Pt", "1c", 0.5, 0.5, 0], ["Pt", "2h", 0.5, 0.5, 0.2017], ["Pt", "2h", 0.5, 0.5, 0.4012], ["Cu", "1b", 0, 0, 0.5]], "relaxed_in": "r²SCAN", "starting_structure": "a calculated one from the Alexandria database"}, "ground_state": {"method": "r²SCAN", "program": "dft", "energy_above_hull_meV_per_atom": 18, "magnetic_order": "ferromagnetic"}, "notes_on_the_results": {"notes": ["The free electrons' plasma energy is 6.53 eV (6.9 across c and 5.6 along c). The plasmon is given for light polarised across c, where the crystal conducts best. That polarisation's ε₁ first rises through zero at 1.28 eV, but with an ε₂ of 24 that is too damped to count as a plasmon. The lowest zero that is sharp, or has little loss, is the plasmon at 23.23 eV.", "Up to 8 eV, the mean ε₂ of the transitions between bands has a local peak of 27 at 2.0 eV. For light polarised across c, the ε₂ of the transitions between bands is already over 1 at 0.3 eV, the lowest energy that is looked at, so no onset is given. A clear window, in which it stays under 1 just above the plasmon, is looked for only where the plasmon lies under 5 eV.", "At 633 nm, by axis, ε is 1.4 + 30i across c and −2.7 + 22i along c.", "The absorption of a small sphere of it in water has no strong, clear peak between 0.5 and 5 eV, but rises to 84 μm² per μm³ by 5 eV. The sphere's plasmon needs ε₁ near −3.5 and a small ε₂.", "From 1.29 eV to 2.04 eV, ε₁ is negative for one polarisation and positive for another, and that is the widest of several such stretches. But to count as hyperbolic it has to be larger in size than ε₂ in both, and no such range is 0.05 eV wide. Within that stretch it comes nearest at 1.44 eV, where ε is 2.7 + 27i across c and −6.0 + 25i along c."]}, "run_times": {"this_property": ["r²SCAN single point with independent-particle optics (10 atoms, 676 k-points, 338-point k-mesh for the optics, 187 bands, k·p interpolation between the k-points, spin-polarised): 1.7 min on 16 vCPUs (AMD EPYC)."]}}